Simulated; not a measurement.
{"formula": "Nd2BC", "space_group": "C2/m", "property": "Bader charges", "method": {"name": "r²SCAN+rVV10, with Bader's analysis of the density", "program": "our DFT code", "known_error": "In our tests on ten compounds of lanthanides with 4f in the core, our DFT code's charge on the lanthanide was 0.03 to 0.08 e higher than VASP's, and no other element's differed by more."}, "notes": ["Sites are numbered by element in the order of the structure's list, and are given only where an element's atoms differ by 0.05 e or more.", "A Bader charge is not an oxidation state: in a salt it's usually smaller, and in an alloy it also counts how the atoms share the space.", "Our own script averages the atoms' charges, and gives any maximum of the density on a bond between two like atoms of a non-metal or metalloid to those atoms.", "Electrons between the atoms, as in an electride, count as an atom's unless the density has a maximum there.", "The remaining notes are on the crystal's structure and ground state.", "Nd is calculated as trivalent, with its 4f electrons held in the core, so their moment and levels are left out. Its PAW file is pslibrary's, regenerated with an added f projector that was set by agreement with VASP."], "structure": {"cell": {"a": 13.218, "b": 3.661, "c": 9.526, "beta": 131.16}, "sites": [["Nd", "4i", 0.0598, 0, 0.3595], ["Nd", "4i", 0.2931, 0, 0.8809], ["B", "4i", 0.4249, 0, 0.3922], ["C", "4i", 0.3735, 0, 0.1978]], "relaxed_in": "r²SCAN+rVV10", "starting_structure": "a calculated one from the Materials Project"}, "values": {"mean_charges_e": {"Nd": 1.16, "B": 0.0, "C": -2.32}, "charges_of_unlike_sites_e": {"Nd1": 1.06, "Nd2": 1.27}, "mean_basin_volumes_Å3": {"Nd": 28.3, "B": 12.8, "C": 17.3}}, "ground_state": {"method": "r²SCAN+rVV10", "program": "our DFT code", "energy_above_hull_meV_per_atom": 0, "magnetic_order_without_4f_moments": "none"}, "run_times": {"this_property": ["Our DFT code, r²SCAN+rVV10 single point with Bader charges (8 atoms, 540 k-points): 12 s on 16 vCPUs (AMD EPYC)."]}}